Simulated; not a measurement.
{"step": "CH3C(CH3)O* → CH3C(CH2)O* + H*", "face": "Cu(111)", "about": "Part of a network of reactions for the thermal atomic layer deposition of Cu on itself. The slab was cut from the crystal at rev-vdW-DF2's lattice (a = 3.608 Å), and is 6.2 Å thick, with its lowest 50% of atoms held. In rev-vdW-DF2's tests of this slab with Cl, CO and an adatom, a finer k-mesh than the energies' moved an energy of adsorption by up to 0.02 eV (1.4%), a wider cell (where the site was the same) by 0.03 eV (2.2%), and more held layers by 0.04 eV (3.0%), where the percentages are of those energies' mean size.", "method": "Plane-wave PAW DFT in our DFT code. rev-vdW-DF2 made the structures and vibrations, from starts that learned potentials proposed, and r²SCAN+rVV10, optB88-vdW and RPBE are single points on those structures. optB88-vdW is close kin to rev-vdW-DF2, so their agreement shows little, and RPBE has no dispersion, so it binds large fragments too weakly. A star marks what is adsorbed. Each fragment is alone in its cell on a clean face, where a film that grows is crowded and rough. Energies are electronic, with no zero-point energy unless they say so. The slab is Cu64, with its lowest 32 atoms held, in a cell of 0.90 nm² by 25 Å, with a dipole correction. Its k-mesh is 2×2 shifted for structures and 4×4 shifted for energies, which are extrapolated from a Gaussian smearing of 0.2 eV. Each energy had a search for lower electronic states. rev-vdW-DF2's also tested for a magnet, and the other methods have spin only where it found one. Wavenumbers are with the slab held still, so by the reduced mass the stretch of a bond to one of its atoms is too low, by up to about half where that atom is much the lighter. Reactants and products are each at their lowest found, and apart, from runs that aren't among those timed here. Free molecules and solids were relaxed in rev-vdW-DF2 too, in cells and meshes of their own, and each method has one cutoff for them and the slab. Atoms count as bonded within 1.22 times the sum of their covalent radii plus 0.1 Å, and hollows of different stacking aren't told apart.", "search": "The learned potential PET-MAD began 18 scans and 40 guesses with the bonds half made, and refined the lowest, which it also tried at 24 other places. Another learned potential climbed from 32 copies of the lowest tops. DFT tried 3 of the lowest paths, and a lower one may exist. Moves between sites and conformers are taken to be faster than the step. One calculator jumped between all these structures, which is the likely cause of any warning on its trajectory's energy.", "known_errors": ["Against 15 barriers of small molecules on Ru, Rh, Ir and NiAl, derived from measurements (three are those of functionals that match molecular beams, one of them RPBE), the mean absolute error was 0.41 eV (46% of the mean size) in rev-vdW-DF2, 0.50 (55%) in r²SCAN+rVV10, 0.35 (39%) in optB88-vdW and 0.16 (18%) in RPBE. On average rev-vdW-DF2 put the 7 from the gas 0.56 eV (77%) too low, the 5 splittings on the surface 0.29 eV (31%) too low and the 3 recombinations 0.28 eV (22%) too high. In rev-vdW-DF2, 29 differences between them of over 0.2 eV (0.87 on average) were 58% off, and 86% had the right sign. So rev-vdW-DF2 missed our pass mark (0.2 eV and 25%, with differences under 50% off and 85% right in sign). RPBE met it. Trends between faces are barely tested. No measured case had a halogen, a precursor or a large ligand, or was on Mo or a silicide.", "A random 162 steps were searched again on PET-MAD alone, about three times as hard and from another seed. In rev-vdW-DF2 its top was over 0.1 eV lower (about 14% of a typical barrier) in 24, and that much higher in 11. Only 10 of the lower ones were converged saddles that lead to the products, and those were at most 0.5 eV lower.", "As a test of the program alone, VASP made r²SCAN+rVV10 single points on the same structures for 1099 steps of smaller fragments without spin. Its barriers differed from our DFT code's by a mean 0.004 eV (0.6% of their mean size), and by at most 0.03."], "outcome": "The top is a saddle that was converged on DFT's forces, with a negative curvature along its mode. DFT relaxations from its two sides gave the structures before and after it. Those could stop at 0.05 eV/Å, so either may be a shelf and no true minimum.", "top_above_the_reactants_eV": {"rev-vdW-DF2": 0.99, "r²SCAN+rVV10": 0.89, "optB88-vdW": 1.04, "RPBE": 1.4, "range": "0.51 eV, 47% of their mean size (0.15 eV without RPBE)"}, "top_above_the_free_molecule_eV": {"rev-vdW-DF2": 0.54, "r²SCAN+rVV10": 0.24, "optB88-vdW": 0.52, "RPBE": 1.62, "range": "1.38 eV, 189% of their mean size (0.30 eV without RPBE)", "signs": "agree"}, "reaction_energy_eV": {"rev-vdW-DF2": 0.29, "r²SCAN+rVV10": -0.04, "optB88-vdW": 0.36, "RPBE": 0.84, "range": "0.88 eV, 230% of their mean size (0.40 eV without RPBE)", "signs": "differ"}, "rates": {"about": "By transition-state theory, at kT/h over the highest in free energy of the top and the two sides, with no tunnelling, diffusion or count of equivalent paths. Where two fragments meet, a constant is per site, and is to be multiplied by both coverages. The adsorbate's atoms vibrate harmonically on a rigid slab, with imaginary modes and those under 50 cm⁻¹ raised to that, which understates the entropy of what is loosely bound.", "°C": [200, 300, 400], "forward": {"rev-vdW-DF2_zero_point_change_to_the_top_eV": -0.2, "rev-vdW-DF2_prefactor_over_the_top_at_300_°C_per_s": "8.4e+11", "log10_rate_constant_per_s": {"rev-vdW-DF2": [3.5, 5.0, 6.1], "r²SCAN+rVV10": [4.6, 5.9, 6.9], "optB88-vdW": [3.0, 4.6, 5.7], "RPBE": [-0.8, 1.4, 3.0], "range": [5.4, 4.5, 3.9], "range_without_RPBE": [1.6, 1.3, 1.2]}}, "backward": {"rev-vdW-DF2_zero_point_change_to_the_top_eV": -0.07, "rev-vdW-DF2_prefactor_over_the_top_at_300_°C_per_s": "3.8e+13", "log10_rate_constant_per_s": {"rev-vdW-DF2": [6.8, 8.0, 8.9], "r²SCAN+rVV10": [4.4, 6.1, 7.3], "optB88-vdW": [7.1, 8.3, 9.1], "RPBE": [8.3, 9.3, 10.0], "range": [3.9, 3.2, 2.7], "range_without_RPBE": [2.7, 2.2, 1.8]}}, "from_the_gas": {"about": "Of an ideal gas that is trapped at every collision, and then either leaves or takes this step, on 15 sites a nm².", "collisions_per_site_and_s_at_10_Pa": [11000.0, 9600.0, 8900.0], "log10_chance_per_collision": {"rev-vdW-DF2": [-8.6, -7.8, -7.1], "r²SCAN+rVV10": [-5.4, -5.1, -4.9], "optB88-vdW": [-8.4, -7.5, -6.9], "RPBE": [-20.1, -17.2, -15.1], "range": [14.7, 12.1, 10.2], "range_without_RPBE": [3.2, 2.7, 2.2]}}}, "in_rev-vdW-DF2": {"apart": {"CH3C(CH3)O*": "O to 1 Cu", "CH3C(CH2)O*": "C to 1 Cu (×2); O to 2 Cu", "H*": "H to 3 Cu"}, "along_the_path": {"before": {"eV_against_the_top_on_the_structures_mesh": -0.98, "parting_C1–H3_Å": 1.11, "bonded": "O to 1 Cu"}, "top": {"eV_against_the_top_on_the_structures_mesh": 0.0, "parting_C1–H3_Å": 1.75, "bonded": "H to 2 Cu; O to 2 Cu"}, "after": {"eV_against_the_top_on_the_structures_mesh": -0.47, "parting_C1–H3_Å": 3.86, "bonded": "H to 3 Cu; O to 3 Cu"}}, "at_the_top": {"bonds_to_the_slab_Å": {"H3–Cu(s)": [1.81, 1.83], "O10–Cu(s)": [2.08, 2.2]}, "own_bonds_Å": {"C1–C5": 1.4, "C5–C6": 1.5, "C5–O10": 1.31}, "bader_charge_e": -0.5, "bader_charges_e": {"C1": -0.1, "C5": 0.68, "C6": 0.01, "O10": -1.13}, "work_function_eV": {"clean": 5.02, "with_it": 4.38}, "d_band_centre_of_the_bonded_atoms_when_clean_eV": -2.44, "largest_move_of_a_slab_atom_Å": 0.12, "wavenumbers_cm-1": "863i 50 58 91 117 145 182 211 421 503 528 615 714 827 857 937 974 995 1014 1296 1328 1339 1401 1420 1467 2853 2985 3020 3047 3127", "structure_Å": "C1 0.00 0.00 2.74; H2 -0.86 0.61 2.46; H3 0.75 0.31 1.19; H4 0.70 0.43 3.45; C5 -0.10 -1.39 2.61; C6 0.86 -2.32 3.29; H7 1.44 -1.82 4.07; H8 1.56 -2.73 2.54; H9 0.31 -3.17 3.72; O10 -0.93 -1.93 1.76; Cu(s) 1.01 -0.95 -0.08; Cu(s) -0.32 1.23 0.01; Cu(s) -1.66 -0.98 0.06; Cu(s) -0.34 -3.21 0.07"}}, "notes": ["In RPBE the reactant lies above the free molecule at this structure, so that method's rates here mean little.", "No barrier was sought between the gas and its adsorbed state."], "run_times": ["a search for a fragment's poses with the learned potential PET-MAD (74 atoms): 477 s on 16 vCPUs (AMD EPYC).", "a search for a step's saddles with the learned potential PET-MAD (74 atoms): 805 s on 16 vCPUs (AMD EPYC).", "rev-vdW-DF2 search for a saddle and its ends in our DFT code, with the learned potential PET-MAD choosing the steps (74 atoms): 1,385 s on 16 vCPUs (Intel Xeon).", "rev-vdW-DF2 relaxation of a slab in our DFT code (64 atoms): 33 s on 16 vCPUs (AMD EPYC).", "rev-vdW-DF2 single point on a slab in our DFT code, with a search for lower electronic states, 3 runs (64 to 74 atoms): 22 to 752 s each on 16 vCPUs (AMD EPYC, Intel Xeon).", "r²SCAN+rVV10 single point on a slab in our DFT code, with a search for lower electronic states, 2 runs (64 to 74 atoms): 210 to 727 s each on 16 vCPUs (AMD EPYC, Intel Xeon).", "optB88-vdW single point on a slab in our DFT code, with a search for lower electronic states, 2 runs (64 to 74 atoms): 73 to 80 s each on 16 vCPUs (AMD EPYC, Intel Xeon).", "RPBE single point on a slab in our DFT code, with a search for lower electronic states, 2 runs (64 to 74 atoms): 50 to 76 s each on 16 vCPUs (AMD EPYC).", "searches for saddles and their ends with a learned potential, and not DFT (74 atoms): 19 s on one shared H100.", "rev-vdW-DF2 force constants of an adsorbate by finite differences in our DFT code, 2 runs (74 atoms): 495 to 642 s each on 16 vCPUs (AMD EPYC)."]}